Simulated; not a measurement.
{"property": "segregation of a dopant, solute or vacancy to a planar fault", "host": "Al", "host_structure": "fcc", "fault": "coherent twin boundary on (1 1 1)", "guest": "Ga on a site of Al", "series": ["Guests on sites of Al at the coherent twin boundary on (1 1 1) in fcc Al"], "definition": "A segregation energy is that of the cell with the guest at a site, less that with it at the reference, 9.2 Å from the fault's middle. A negative one means that the fault binds the guest.", "method": "r²SCAN in VASP 6.6.1, with plane waves and PAW, in a fixed periodic cell of 192 sites, in which the faults lie 18 Å apart and the guest 9.8 Å from its images. The learned potential PET-MAD, which knows no charge, relaxed 15 starts, with the guest or its neighbours pushed off each site. r²SCAN relaxed every atom, from each ideal site, with no shake to break a start's symmetry. It took the PAW files Al and Ga_d, and our own optimiser moved the atoms. Any Bader charges are critic2's, on VASP's grid, and any moments are within the PAW spheres. The plane waves had a cutoff of 350 eV, with Gaussian smearing of 0.2 eV, and energies are taken to zero width. It was relaxed on 4×4×1 k-points, and its energy is on 10×10×2. Each final structure was run with and without spin, on the coarser mesh, and the lower state kept. PBEsol and RPBE repeated the main sites as single points on r²SCAN's structures, at 350 and 350 eV. The structures were scaled by 1.007 for PBEsol and 1.018 for RPBE, which brings the pure host to that functional's own volume. There is no spin–orbit coupling, and no vibration or temperature. Neighbours are listed out to 3.44 Å, or to 1.22 times the nearest one's distance if that is more. The clean fault's and the perfect crystal's values are from smaller cells, with their own meshes and cutoffs.", "known_errors": "No segregation energy has been checked directly. The changes that they imply in an intrinsic fault's energy missed their check against four measured alloys of Cu and Ag, with 5 to 10% of solute: all fell, as measured, but the median error was 75% (8 mJ/m²), and the three of Cu fell too far. Wider or longer cells, or denser k-meshes, moved the energies of ten substitutional solutes in nonmagnetic elemental metals by 0.005 eV (5%) on average, and at most by 0.02. Larger cells weren't tried in compounds. A search with three times the starts and no symmetry changed one of 13 cases drawn at random, none of them an interstitial, by over 0.01 eV. That was Ni in TiN, by 0.06, which can leave its site in several directions. A metal's expansion is an estimate, corrected by the finer mesh's stress and a guessed stiffness, and can differ by 0.05 Å from its relaxed structure's. Any checks and tests that are quoted were made in another program, our DFT code, on like cells. On six nonmagnetic solutes in metals, the two programs' segregation energies differed on average by 0.005 eV (6%) in r²SCAN, and 0.006 (9%) in PBEsol and RPBE.", "segregation_energy_on_the_site_nearest_the_fault's_middle_eV": {"r2SCAN": -0.036, "PBEsol": -0.029, "RPBE": -0.029}, "agreement": "The methods agree on the sign. They span 0.007, or 22% of their mean size.", "sites": [{"height_ang": 0.0, "segregation_energy_eV": {"r2SCAN": -0.036, "PBEsol": -0.029, "RPBE": -0.029}, "r2SCAN": {"without_the_guest": {"stacking": "hexagonal", "neighbours_ang": "6 Al at 2.821, 6 Al at 2.838"}, "neighbours_ang": "6 Al at 2.828, 6 Al at 2.846", "move_off_the_site_ang": 0.0, "bader_charge_e": -0.8, "segregation_on_the_coarser_mesh_eV": -0.041}}, {"height_ang": -2.32, "segregation_energy_eV": {"r2SCAN": 0.004, "PBEsol": -0.001, "RPBE": -0.004}, "r2SCAN": {"without_the_guest": {"stacking": "cubic", "neighbours_ang": "9 Al at 2.820, 3 Al at 2.838"}, "neighbours_ang": "3 Al at 2.817, 6 Al at 2.828, 3 Al at 2.860", "move_off_the_site_ang": 0.02, "bader_charge_e": -0.8, "segregation_on_the_coarser_mesh_eV": 0.0}}, {"height_ang": -4.62, "segregation_energy_eV": {"r2SCAN": -0.007}, "r2SCAN": {"without_the_guest": {"stacking": "cubic", "neighbours_ang": "9 Al at 2.820, 3 Al at 2.824"}, "neighbours_ang": "9 Al at 2.829, 3 Al at 2.834", "move_off_the_site_ang": 0.0, "bader_charge_e": -0.8, "segregation_on_the_coarser_mesh_eV": -0.011}}, {"height_ang": -6.93, "segregation_energy_eV": {"r2SCAN": -0.006}, "r2SCAN": {"without_the_guest": {"stacking": "cubic", "neighbours_ang": "12 Al at 2.822"}, "neighbours_ang": "9 Al at 2.829, 3 Al at 2.834", "move_off_the_site_ang": 0.0, "bader_charge_e": -0.8, "segregation_on_the_coarser_mesh_eV": -0.009}}, {"height_ang": -9.24, "role": "the reference", "stands_at_eV": 0.0, "r2SCAN": {"without_the_guest": {"stacking": "cubic", "neighbours_ang": "12 Al at 2.821"}, "neighbours_ang": "12 Al at 2.831", "move_off_the_site_ang": 0.0, "bader_charge_e": -0.8}}], "change_in_the_fault's_energy_for_each_percent_of_those_sites_mJ_per_m2": {"about": "It's an estimate for dilute guests spread at random, with no segregation. One part sums the energies on the 5 atomic planes of Al nearest the fault, and is uncertain by about 0.7, from the reference alone. The other is from the clean fault's energies in our DFT code under biaxial strains of ±2%, as each per cent changes the lattice by +0.017%, taken as alike along all axes.", "r2SCAN": -0.9, "its_parts": {"from_the_sites": -1.0, "from_the_lattice": 0.0}}, "relaxation_volume_at_the_reference_from_the_cell's_pressure_r2SCAN_ang3": 0.8, "clean_fault_r2SCAN": {"energy_mJ_per_m2": 64.7, "expansion_along_the_normal_ang": 0.02, "volume_for_each_site_ang3": 15.91}, "perfect_crystal_r2SCAN": {"space_group": "Fm-3m (225)", "unstrained_cell_to_which_the_indices_refer": {"a_ang": 3.989, "b_ang": 3.989, "c_ang": 3.989, "alpha": 90.0, "beta": 90.0, "gamma": 90.0}, "bulk_modulus_at_fixed_shape_and_sites_GPa": 93}, "structures_r2SCAN": {"about": "The atoms are those nearest the guest, in Å from it, with z along the fault's normal.", "cell_ang": [[8.462, -4.885, 0.0], [0.0, 9.771, 0.0], [0.0, 0.0, 36.941]], "at_a_height_of_0.0_ang": ["Ga 0.000 0.000 0.000", "Al 1.417 2.448 0.000", "Al 2.828 0.003 0.000", "Al -1.411 -2.451 0.000", "Al 1.411 -2.451 0.000", "Al -2.828 0.003 0.000", "Al -1.417 2.448 0.000", "Al -1.415 0.817 -2.331", "Al -1.415 0.817 2.331", "Al 0.000 -1.634 -2.331", "Al 0.000 -1.634 2.331", "Al 1.415 0.817 -2.331", "Al 1.415 0.817 2.331", "Al -2.816 -1.626 -2.322", "Al -2.816 -1.626 2.322", "Al 2.816 -1.626 -2.322", "Al 2.816 -1.626 2.322", "Al 0.000 3.252 -2.322", "Al 0.000 3.252 2.322", "Al -4.230 -2.442 0.000", "Al 0.000 4.884 0.000", "Al 4.230 -2.442 0.000", "Al -2.824 3.258 -2.324", "Al -2.824 3.258 2.324", "Al 1.410 -4.075 -2.324", "Al 1.410 -4.075 2.324", "Al -1.410 -0.814 -4.628", "Al -1.410 -0.814 4.628", "Al 0.000 1.628 -4.628", "Al 0.000 1.628 4.628"], "at_the_reference": ["Ga 0.000 0.000 0.000", "Al 1.415 2.450 0.000", "Al 2.829 0.000 0.000", "Al -1.415 -2.450 0.000", "Al 1.415 -2.450 0.000", "Al -2.829 0.000 0.000", "Al -1.415 2.450 0.000", "Al 1.414 0.817 -2.313", "Al -1.414 -0.817 2.313", "Al 1.414 -0.817 2.313", "Al 0.000 -1.633 -2.313", "Al 0.000 1.633 2.313", "Al -1.414 0.817 -2.313", "Al 2.817 1.626 2.304", "Al -2.817 -1.626 -2.304", "Al 0.000 -3.252 2.304", "Al 2.817 -1.626 -2.304", "Al -2.817 1.626 2.304", "Al 0.000 3.252 -2.304", "Al 0.000 -4.885 0.000", "Al -4.231 2.443 0.000", "Al 2.823 -3.258 2.305", "Al 1.410 -4.074 -2.305", "Al -1.410 4.074 2.305", "Al -2.823 3.258 -2.305", "Al 1.410 0.814 4.615", "Al -1.410 -0.814 -4.615", "Al 0.000 -1.628 4.615", "Al 1.410 -0.814 -4.615", "Al -1.410 0.814 4.615"]}, "run_times": ["r²SCAN relaxation of the perfect crystal, in VASP (1 atoms): 258 s on 16 vCPUs (AMD EPYC).", "r²SCAN relaxation of a fault, with single points of it and of the perfect crystal, in VASP (16 atoms): 1,008 s on 32 vCPUs (AMD EPYC).", "a search of a guest's sites and forms on the learned potential PET-MAD (192 atoms): 53 s on 16 vCPUs (Intel Xeon).", "r²SCAN runs of the wide cell without a guest, in VASP, 2 runs (192 atoms): 2,574 to 6,340 s each on 32 vCPUs (AMD EPYC, Intel Xeon).", "r²SCAN relaxation and single point of a guest at one site, in VASP, 5 runs (192 atoms): 7,319 to 11,160 s each on 32 vCPUs (AMD EPYC).", "PBEsol search for the perfect crystal's volume, in VASP (1 atoms): 50 s on 16 vCPUs (AMD EPYC).", "PBEsol single points on r²SCAN's structures, in VASP, 3 runs (192 atoms): 2,598 to 3,257 s each on 32 vCPUs (AMD EPYC).", "RPBE search for the perfect crystal's volume, in VASP (1 atoms): 55 s on 16 vCPUs (AMD EPYC).", "RPBE single points on r²SCAN's structures, in VASP, 3 runs (192 atoms): 1,762 to 3,229 s each on 32 vCPUs (AMD EPYC)."]}